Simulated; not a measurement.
{"material": "BaHf₀.₇₅Ti₀.₂₅O₃/SrSnO₃ on BaHf₀.₇₅Ti₀.₂₅O₃(001)", "family": "junctions of perovskite oxides", "design": {"substrate": "BaHf0.75Ti0.25O3", "face": "001", "first": "BaHf0.75Ti0.25O3", "second": "SrSnO3"}, "junction": "BaHf₀.₇₅Ti₀.₂₅O₃/SrSnO₃ on BaHf₀.₇₅Ti₀.₂₅O₃(001)", "structure": "perovskite", "substrate": "BaHf₀.₇₅Ti₀.₂₅O₃", "face": "(001)", "method": {"program": "dft", "version": "0.2.0 for most permittivities and relaxations of superlattices", "settings": "PAW at 520 eV. Each layer is relaxed in r²SCAN as a strained bulk crystal. Its band edges are those of a dielectric-dependent hybrid, which is PBE0 with its share of exact exchange set once to the inverse of the layer's electronic permittivity in r²SCAN. r²SCAN adds the shifts from a finer k-mesh and from spin–orbit coupling. The potentials at the atoms of an r²SCAN superlattice line up the two layers, whose middles are held while the interfaces relax, and the barriers are the mean of its two interfaces'."}, "check_against_measurements": {"summary": "The barrier for holes was compared with five measured junctions (Schafranek et al., 2011; Treske et al., 2015; Baniecki et al., 2017; Kim et al., 2019; Hoffmann et al., 2026), which are too few for a verdict. Two of the five are photoemission values that their authors think 0.3 and 0.4 eV too small, and two more junctions were left out since laboratories disagree. Its mean error was 0.58 eV in a value, more than the measured values' mean size of 0.34 eV, and 0.43 eV in a change between two junctions, which beats predicting no change (0.73 eV) only through one of the five. Two barriers calculated as 1.1 eV were measured as 0.16 and 0.30 eV, and one calculated as −0.54 eV as 0.15 eV. HSE06, which hadn't been chosen beforehand, did better on the same five, with 0.37 eV in a value and 0.16 eV in a change. The barrier for electrons did worse than predicting no change, with a mean error of 1.2 eV on six junctions, whose values were derived from valence offsets and gaps, or from tunnelling fits that their authors call underestimates (Kim et al., 2017 and 2019; Cho et al., 2021). Alloys and the gaps are unchecked.", "properties": {"barrier for holes": {"bar": "missed, with too few cases, an error in a change of 0.43 eV, against a bar of 0.35 and 0.73 for predicting no change, and an error in a value of 0.58 eV, against a bar of 0.17", "least_change_taken_as_resolved": "0.75 eV"}}, "failed": {"barrier for electrons": "an error in a change of 0.83 eV, against a bar of 0.13 and 0.27 for predicting no change"}}, "warnings": "An alloy is one small ordered cell, the interfaces are undoped, and the atoms don't vibrate. Whether a layer could be grown, or would relax its strain, separate or take another structure, is untested. Each bulk layer keeps a centre of inversion, so a ferroelectric is calculated unpolarised. The superlattice's free planes can polarise. In five junctions with a titanate, barring their moves in the plane changed the r²SCAN line-up by up to 0.05 eV. Relaxed in the DFT code's r²SCAN, eleven alloys' lattice constants lay from 0.1% below to 0.8% above the interpolated ones, so an alloy's strains can be out by that much. Two B cations in equal amounts are in rock-salt order, whose gap may be far from a random alloy's. The layers share an AO plane at one interface and a BO₂ plane at the other, and the barriers are the mean of the two. Those planes leave no charge even where the cations' valences differ, so any electron gas is left out.", "definitions": "The barrier for electrons is the second layer's conduction edge less the first's, and that for holes is the first's valence edge less the second's. Of the four methods, the last is the result, and the only one that the check against measurements speaks of. The substrate only sets the lattice in the plane. Strain is positive under tension, against a lattice that in an alloy is interpolated linearly between calculated ones.", "barriers_from_the_first_layer_into_the_second_eV": {"r²SCAN": {"electrons": -0.631, "holes": 0.087}, "HSE06": {"electrons": -0.944, "holes": 0.18}, "dielectric-dependent hybrid": {"electrons": -0.871, "holes": 0.375}, "that hybrid with spin–orbit coupling": {"electrons": -0.864, "holes": 0.379}}, "calculated_alignment": "staggered (type II)", "layers": [{"material": "BaHf₀.₇₅Ti₀.₂₅O₃", "is_an_ordered_model_of_an_alloy": true, "strains_along_the_cell_vectors_in_the_plane_percent": [0.0, 0.0], "principal_strains_in_the_plane_percent": [-0.0, -0.0], "strain_along_the_growth_percent": 0.01, "mean_bonds_A": {"Hf–O": 2.085, "Ti–O": 2.008}, "mean_B_O_B_angles_degrees": {"in the plane": 179.8, "across the plane": 179.9}, "electronic_permittivity_r2scan": 4.68, "share_of_exact_exchange": 0.214, "orbitals_of_the_edges_r2scan": {"valence": {"O 2p": 0.998}, "conduction": {"O 2p": 0.019, "Hf 5d": 0.224, "Ti 3d": 0.755}}, "gap_eV": {"r²SCAN": 2.897, "HSE06": 4.004, "dielectric-dependent hybrid": 4.417, "that hybrid with spin–orbit coupling": 4.409}, "structure_before_relaxing_A": {"symbols": ["O", "O", "O", "O", "O", "O", "O", "O", "O", "O", "O", "O", "Hf", "Hf", "Hf", "Ti", "Ba", "Ba", "Ba", "Ba"], "cell": [[5.843, 0.0, 0.0], [0.0, 5.843, 0.0], [0.0, 0.0, 8.263]], "positions": [[1.314675, 1.606825, -0.206581], [4.236175, 1.314675, 0.206581], [1.606825, 4.528325, -0.206581], [4.528325, 4.236175, 0.206581], [0.292141, 0.0, 2.06575], [2.629359, 2.9215, 2.06575], [1.314675, 1.606825, 4.338081], [4.236175, 1.314675, 3.924919], [1.606825, 4.528325, 4.338081], [4.528325, 4.236175, 3.924919], [-0.292141, 0.0, 6.19725], [3.213641, 2.9215, 6.19725], [0.0, 0.0, 0.0], [2.9215, 2.9215, 0.0], [0.0, 0.0, 4.1315], [2.9215, 2.9215, 4.1315], [2.9215, 0.0, 2.06575], [0.0, 2.9215, 2.06575], [2.9215, 0.0, 6.19725], [0.0, 2.9215, 6.19725]]}, "structure_after_relaxing_A": {"symbols": ["O", "O", "O", "O", "O", "O", "O", "O", "O", "O", "O", "O", "Hf", "Hf", "Hf", "Ti", "Ba", "Ba", "Ba", "Ba"], "cell": [[5.843, 0.0, 0.0], [0.0, 5.843, 0.0], [-6.9e-05, -0.000349, 8.263561]], "positions": [[1.458424, 1.467045, 8.261799], [4.375607, 1.458491, 0.001589], [1.467325, 4.384161, 8.261972], [4.384508, 4.375606, 0.001761], [0.002204, 5.1e-05, 2.077372], [2.919482, 2.921322, 2.136719], [1.497792, 1.496287, 4.133217], [4.346505, 1.497651, 4.130466], [1.496426, 4.345, 4.133095], [4.34514, 4.346364, 4.130344], [5.840727, -0.0004, 6.186189], [2.923449, 2.92133, 6.126841], [0.0, -0.0, -0.0], [2.9215, 2.9215, -0.0], [-3.4e-05, -0.000174, 4.13178], [2.921466, 2.921326, 4.13178], [2.921474, -9.9e-05, 2.10459], [-4.5e-05, 2.921381, 2.104589], [2.921458, -0.000249, 6.158971], [-2.3e-05, 2.92127, 6.158972]]}}, {"material": "SrSnO₃", "is_an_ordered_model_of_an_alloy": false, "strains_along_the_cell_vectors_in_the_plane_percent": [2.1, 2.1], "principal_strains_in_the_plane_percent": [2.1, 2.1], "strain_along_the_growth_percent": -1.53, "mean_bonds_A": {"Sn–O": 2.079}, "mean_B_O_B_angles_degrees": {"in the plane": 159.9, "across the plane": 155.3}, "electronic_permittivity_r2scan": 4.06, "share_of_exact_exchange": 0.246, "orbitals_of_the_edges_r2scan": {"valence": {"O 2p": 0.992, "Sr 4p": 0.005}, "conduction": {"O 2s": 0.223, "O 2p": 0.232, "Sn 5s": 0.447, "Sr 4s": 0.007, "Sr 5s": 0.091}}, "gap_eV": {"r²SCAN": 2.353, "HSE06": 3.239, "dielectric-dependent hybrid": 3.92, "that hybrid with spin–orbit coupling": 3.925}, "structure_before_relaxing_A": {"symbols": ["O", "O", "O", "O", "O", "O", "O", "O", "O", "O", "O", "O", "Sn", "Sn", "Sn", "Sn", "Sr", "Sr", "Sr", "Sr"], "cell": [[5.843, 0.0, 0.0], [0.0, 5.843, 0.0], [0.0, 0.0, 7.993849]], "positions": [[1.314675, 1.606825, -0.199835], [4.236175, 1.314675, 0.199835], [1.606825, 4.528325, -0.199835], [4.528325, 4.236175, 0.199835], [0.292166, 0.0, 1.998462], [2.629334, 2.9215, 1.998462], [1.314675, 1.606825, 4.196759], [4.236175, 1.314675, 3.797089], [1.606825, 4.528325, 4.196759], [4.528325, 4.236175, 3.797089], [-0.292166, 0.0, 5.995386], [3.213666, 2.9215, 5.995386], [0.0, 0.0, 0.0], [2.9215, 2.9215, 0.0], [0.0, 0.0, 3.996924], [2.9215, 2.9215, 3.996924], [2.9215, 0.0, 1.998462], [0.0, 2.9215, 1.998462], [2.9215, 0.0, 5.995386], [0.0, 2.9215, 5.995386]]}, "structure_after_relaxing_A": {"symbols": ["O", "O", "O", "O", "O", "O", "O", "O", "O", "O", "O", "O", "Sn", "Sn", "Sn", "Sn", "Sr", "Sr", "Sr", "Sr"], "cell": [[5.843, 0.0, 0.0], [0.0, 5.843, 0.0], [0.0, 0.0, 7.97047]], "positions": [[1.309618, 1.609322, 7.672769], [4.231118, 1.312178, 0.297701], [1.611882, 4.530822, 7.672769], [4.533382, 4.233678, 0.297701], [0.427144, 0.092328, 1.992617], [2.494356, 3.013828, 1.992617], [1.309618, 1.609322, 4.282936], [4.231118, 1.312178, 3.687534], [1.611882, 4.530822, 4.282936], [4.533382, 4.233678, 3.687534], [5.415856, -0.092328, 5.977852], [3.348644, 2.829172, 5.977852], [0.0, -0.0, -0.0], [2.9215, 2.9215, -0.0], [0.0, 0.0, 3.985235], [2.9215, 2.9215, 3.985235], [2.953398, -0.149098, 1.992617], [-0.031898, 2.772402, 1.992617], [2.889602, 0.149098, 5.977852], [0.031898, 3.070598, 5.977852]]}}], "superlattice": {"thicknesses_A": {"BaHf₀.₇₅Ti₀.₂₅O₃": 22.7, "SrSnO₃": 25.9}, "atoms_held": [1, 3, 6, 8, 11, 14, 17, 20, 23, 26, 29, 31, 34, 36, 39, 42, 45, 48, 51, 53, 56, 59, 63, 66, 70, 73, 76, 79, 82, 85, 89, 92, 95, 98, 102, 105, 108, 111, 115, 118], "structure_before_relaxing_A": {"symbols": ["O", "O", "O", "O", "O", "O", "O", "O", "O", "O", "O", "O", "O", "O", "O", "O", "O", "O", "O", "O", "O", "O", "O", "O", "O", "O", "O", "O", "O", "O", "O", "O", "O", "Hf", "Hf", "Hf", "Hf", "Hf", "Hf", "Hf", "Hf", "Ti", "Ti", "Ti", "Ba", "Ba", "Ba", "Ba", "Ba", "Ba", "Ba", "Ba", "Ba", "Ba", "Ba", "O", "O", "O", "O", "O", "O", "O", "O", "O", "O", "O", "O", "O", "O", "O", "O", "O", "O", "O", "O", "O", "O", "O", "O", "O", "O", "O", "O", "O", "O", "O", "O", "O", "O", "O", "O", "O", "O", "O", "Sn", "Sn", "Sn", "Sn", "Sn", "Sn", "Sn", "Sn", "Sn", "Sn", "Sn", "Sn", "Sn", "Sr", "Sr", "Sr", "Sr", "Sr", "Sr", "Sr", "Sr", "Sr", "Sr", "Sr", "Sr", "Sr"], "cell": [[5.843, 0.0, 0.0], [0.0, 5.843, 0.0], [-0.00019, -0.00096, 48.62882]], "positions": [[1.458303, 1.466434, 48.627058], [1.458424, 1.467045, 8.261799], [1.458355, 1.466696, 16.52536], [4.375538, 1.458142, 8.26515], [4.375469, 1.457793, 16.528711], [1.467204, 4.38355, 48.627231], [1.467325, 4.384161, 8.261972], [1.467256, 4.383812, 16.525533], [4.384439, 4.375257, 8.265322], [4.38437, 4.374908, 16.528883], [0.002204, 5.1e-05, 2.077372], [0.002135, 5.842702, 10.340933], [0.002066, 5.842353, 18.604494], [2.919482, 2.921322, 2.136719], [2.919413, 2.920973, 10.40028], [2.919344, 2.920624, 18.663841], [1.497792, 1.496287, 4.133217], [1.497723, 1.495938, 12.396778], [1.497654, 1.495589, 20.660339], [4.346505, 1.497651, 4.130466], [4.346436, 1.497302, 12.394027], [4.346367, 1.496953, 20.657588], [1.496426, 4.345, 4.133095], [1.496357, 4.344651, 12.396656], [1.496288, 4.344302, 20.660217], [4.34514, 4.346364, 4.130344], [4.345071, 4.346015, 12.393905], [4.345002, 4.345666, 20.657466], [5.840727, 5.8426, 6.186189], [5.840658, 5.842251, 14.44975], [2.923449, 2.92133, 6.126841], [2.92338, 2.920981, 14.390402], [2.923311, 2.920632, 22.653963], [-0.0, -0.0, 0.0], [5.842931, 5.842651, 8.263561], [5.842862, 5.842302, 16.527122], [2.921431, 2.921151, 8.263561], [2.921362, 2.920802, 16.527122], [5.842966, 5.842826, 4.13178], [5.842897, 5.842477, 12.395341], [5.842828, 5.842128, 20.658902], [2.921466, 2.921326, 4.13178], [2.921397, 2.920977, 12.395341], [2.921328, 2.920628, 20.658902], [2.921474, 5.842901, 2.10459], [2.921405, 5.842552, 10.368151], [2.921336, 5.842203, 18.631712], [5.842955, 2.921381, 2.104589], [5.842886, 2.921032, 10.36815], [5.842817, 2.920683, 18.631711], [2.921458, 5.842751, 6.158971], [2.921389, 5.842402, 14.422532], [-2.3e-05, 2.92127, 6.158972], [5.842908, 2.920921, 14.422533], [5.842839, 2.920572, 22.686094], [1.309428, 1.608362, 24.419709], [1.309428, 1.608362, 32.390179], [1.309428, 1.608362, 40.360649], [4.230928, 1.311218, 25.015111], [4.230928, 1.311218, 32.985581], [4.230928, 1.311218, 40.956051], [4.231118, 1.312178, 0.297701], [1.611692, 4.529862, 24.419709], [1.611692, 4.529862, 32.390179], [1.611692, 4.529862, 40.360649], [4.533192, 4.232718, 25.015111], [4.533192, 4.232718, 32.985581], [4.533192, 4.232718, 40.956051], [4.533382, 4.233678, 0.297701], [0.426954, 0.091368, 26.710027], [0.426954, 0.091368, 34.680497], [0.426954, 0.091368, 42.650967], [2.494166, 3.012868, 26.710027], [2.494166, 3.012868, 34.680497], [2.494166, 3.012868, 42.650967], [1.309428, 1.608362, 29.000346], [1.309428, 1.608362, 36.970816], [1.309428, 1.608362, 44.941286], [4.230928, 1.311218, 28.404944], [4.230928, 1.311218, 36.375414], [4.230928, 1.311218, 44.345884], [1.611692, 4.529862, 29.000346], [1.611692, 4.529862, 36.970816], [1.611692, 4.529862, 44.941286], [4.533192, 4.232718, 28.404944], [4.533192, 4.232718, 36.375414], [4.533192, 4.232718, 44.345884], [5.415666, 5.749712, 22.724792], [5.415666, 5.749712, 30.695262], [5.415666, 5.749712, 38.665732], [5.415666, 5.749712, 46.636202], [3.348454, 2.828212, 30.695262], [3.348454, 2.828212, 38.665732], [3.348454, 2.828212, 46.636202], [5.84281, 5.84204, 24.71741], [5.84281, 5.84204, 32.68788], [5.84281, 5.84204, 40.65835], [2.92131, 2.92054, 24.71741], [2.92131, 2.92054, 32.68788], [2.92131, 2.92054, 40.65835], [2.9215, 2.9215, 0.0], [5.84281, 5.84204, 28.702645], [5.84281, 5.84204, 36.673115], [5.84281, 5.84204, 44.643585], [2.92131, 2.92054, 28.702645], [2.92131, 2.92054, 36.673115], [2.92131, 2.92054, 44.643585], [2.953208, 5.692942, 26.710027], [2.953208, 5.692942, 34.680497], [2.953208, 5.692942, 42.650967], [5.810912, 2.771442, 26.710027], [5.810912, 2.771442, 34.680497], [5.810912, 2.771442, 42.650967], [2.889412, 0.148138, 22.724792], [2.889412, 0.148138, 30.695262], [2.889412, 0.148138, 38.665732], [2.889412, 0.148138, 46.636202], [0.031708, 3.069638, 30.695262], [0.031708, 3.069638, 38.665732], [0.031708, 3.069638, 46.636202]]}, "structure_after_relaxing_A": {"symbols": ["O", "O", "O", "O", "O", "O", "O", "O", "O", "O", "O", "O", "O", "O", "O", "O", "O", "O", "O", "O", "O", "O", "O", "O", "O", "O", "O", "O", "O", "O", "O", "O", "O", "Hf", "Hf", "Hf", "Hf", "Hf", "Hf", "Hf", "Hf", "Ti", "Ti", "Ti", "Ba", "Ba", "Ba", "Ba", "Ba", "Ba", "Ba", "Ba", "Ba", "Ba", "Ba", "O", "O", "O", "O", "O", "O", "O", "O", "O", "O", "O", "O", "O", "O", "O", "O", "O", "O", "O", "O", "O", "O", "O", "O", "O", "O", "O", "O", "O", "O", "O", "O", "O", "O", "O", "O", "O", "O", "O", "Sn", "Sn", "Sn", "Sn", "Sn", "Sn", "Sn", "Sn", "Sn", "Sn", "Sn", "Sn", "Sn", "Sr", "Sr", "Sr", "Sr", "Sr", "Sr", "Sr", "Sr", "Sr", "Sr", "Sr", "Sr", "Sr"], "cell": [[5.843, 0.0, 0.0], [0.0, 5.843, 0.0], [-0.00019, -0.00096, 48.62882]], "positions": [[1.445575, 1.501007, 48.478674], [1.458424, 1.467045, 8.261799], [1.461597, 1.464218, 16.516885], [4.375538, 1.458142, 8.26515], [4.381227, 1.463561, 16.551307], [1.495118, 4.406843, 48.470429], [1.467325, 4.384161, 8.261972], [1.463965, 4.380595, 16.506897], [4.384439, 4.375257, 8.265322], [4.382337, 4.377911, 16.543382], [0.127835, -0.002774, 2.08135], [0.002135, 5.842702, 10.340933], [0.04386, 5.824368, 18.61338], [2.806646, 2.927255, 2.150373], [2.919413, 2.920973, 10.40028], [2.866745, 2.924842, 18.667181], [1.502624, 1.498151, 4.182778], [1.497723, 1.495938, 12.396778], [1.499814, 1.452501, 20.740661], [4.354908, 1.492425, 4.100568], [4.346436, 1.497302, 12.394027], [4.346771, 1.491399, 20.580765], [1.499615, 4.338228, 4.185328], [1.496357, 4.344651, 12.396656], [1.506886, 4.354304, 20.745367], [4.347949, 4.351738, 4.102901], [4.345071, 4.346015, 12.393905], [4.324582, 4.338559, 20.593672], [5.825889, 5.841398, 6.188923], [5.840658, 5.842251, 14.44975], [2.943406, 2.921501, 6.126925], [2.92338, 2.920981, 14.390402], [3.093878, 2.865462, 22.620147], [-0.01341, 0.019536, 0.006258], [5.842931, 5.842651, 8.263561], [5.845898, 5.841687, 16.531678], [2.921431, 2.921151, 8.263561], [2.91877, 2.923584, 16.528255], [5.836935, 5.852834, 4.13434], [5.842897, 5.842477, 12.395341], [5.859967, 5.865042, 20.669478], [2.884396, 2.933703, 4.143052], [2.921397, 2.920977, 12.395341], [2.980004, 2.960646, 20.656782], [2.928261, 5.852282, 2.115986], [2.921405, 5.842552, 10.368151], [2.922245, 5.856384, 18.640098], [5.831236, 2.931347, 2.117123], [5.842886, 2.921032, 10.36815], [5.856779, 2.923897, 18.630293], [2.924421, 5.847931, 6.161521], [2.921389, 5.842402, 14.422532], [-0.009332, 2.925033, 6.161438], [5.842908, 2.920921, 14.422533], [5.868518, 2.94248, 22.656996], [1.390223, 1.538438, 24.501642], [1.309428, 1.608362, 32.390179], [1.308, 1.608579, 40.359992], [4.280481, 1.335018, 24.917872], [4.230928, 1.311218, 32.985581], [4.229984, 1.306407, 40.957052], [4.353848, 1.446174, 0.174296], [1.647579, 4.535068, 24.441908], [1.611692, 4.529862, 32.390179], [1.614187, 4.52967, 40.358099], [4.528844, 4.238676, 24.946885], [4.533192, 4.232718, 32.985581], [4.536675, 4.228275, 40.9567], [4.404589, 4.36214, 0.16631], [0.399267, 0.059468, 26.707682], [0.426954, 0.091368, 34.680497], [0.427569, 0.086574, 42.643338], [2.529735, 3.012288, 26.693491], [2.494166, 3.012868, 34.680497], [2.499277, 3.013971, 42.649406], [1.300937, 1.615124, 28.974719], [1.309428, 1.608362, 36.970816], [1.297221, 1.617914, 44.927518], [4.226031, 1.302956, 28.390145], [4.230928, 1.311218, 36.375414], [4.217428, 1.289426, 44.365133], [1.614638, 4.531163, 28.991402], [1.611692, 4.529862, 36.970816], [1.63071, 4.540056, 44.935542], [4.543185, 4.221618, 28.405344], [4.533192, 4.232718, 36.375414], [4.55099, 4.208135, 44.371124], [5.580311, 5.825263, 22.701599], [5.417051, 5.753372, 30.693717], [5.415666, 5.749712, 38.665732], [5.509421, 5.793472, 46.616118], [3.344167, 2.822131, 30.690381], [3.348454, 2.828212, 38.665732], [3.290011, 2.845772, 46.639087], [5.87361, 5.819353, 24.712736], [5.84281, 5.84204, 32.68788], [5.843469, 5.839418, 40.654176], [2.927718, 2.911919, 24.685036], [2.92131, 2.92054, 32.68788], [2.922057, 2.918177, 40.657964], [2.934805, 2.938643, 0.041305], [5.838389, 5.838288, 28.700293], [5.84281, 5.84204, 36.673115], [5.853562, 5.83161, 44.629295], [2.926506, 2.923321, 28.691529], [2.92131, 2.92054, 36.673115], [2.915862, 2.911272, 44.645714], [2.947951, 5.712955, 26.658413], [2.953208, 5.692942, 34.680497], [2.956278, 5.684016, 42.653398], [5.827456, 2.773673, 26.705594], [5.810912, 2.771442, 34.680497], [5.811743, 2.763606, 42.652985], [2.935027, 0.08814, 22.635826], [2.88699, 0.149521, 30.686376], [2.889412, 0.148138, 38.665732], [2.928479, 0.109454, 46.646666], [0.033522, 3.068142, 30.689509], [0.031708, 3.069638, 38.665732], [0.009014, 3.020771, 46.646473]]}}, "run_times": ["r²SCAN relaxation of a strained layer in the DFT code, 4 runs (20 atoms): 37 to 71 s each on 16 vCPUs (AMD EPYC).", "r²SCAN bands and permittivity of a strained layer in the DFT code, 2 runs (20 atoms): 59 to 111 s each on 16 vCPUs (AMD EPYC).", "r²SCAN, HSE06, dielectric-dependent hybrid and spin–orbit levels of a strained layer in the DFT code, 2 runs (20 atoms): 144 to 275 s each on 16 vCPUs (AMD EPYC, Intel Xeon).", "r²SCAN relaxation of the superlattice (120 atoms): 233 s on 16 vCPUs (AMD EPYC)."]}